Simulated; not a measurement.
{"formula": "C34H30O8", "space_group": "P-1", "property": "band gap", "method": {"name": "HSE06, without phonons or spin–orbit coupling, but for the values that name the coupling", "program": "dft", "known_error": ""}, "notes": ["Coordinates of k are in the reciprocal axes of the conventional cell."], "values": {"band_gap_eV": 2.9, "gap_type": "direct", "valence_top_at": "zone-boundary point k = (0.5, 0, 0)", "conduction_bottom_at": "zone-boundary point k = (0.5, 0, 0)", "least_direct_gap_eV": 2.9, "band_gap_with_spin_orbit_eV": 2.9}, "structure": {"cell": {"a": 8.979, "b": 9.502, "c": 9.79, "alpha": 69.82, "beta": 66.05, "gamma": 65.86}, "sites": [["C", "2i", 0.0088, 0.4289, 0.3466], ["C", "2i", 0.0185, 0.0372, 0.6481], ["C", "2i", 0.0953, 0.0456, 0.7551], ["C", "2i", 0.1387, 0.2518, -0.0045], ["C", "2i", 0.1429, 0.5571, 0.608], ["C", "2i", 0.1843, 0.4168, 0.2929], ["C", "2i", 0.2348, 0.5531, 0.2267], ["C", "2i", 0.3111, 0.2697, 0.3054], ["C", "2i", 0.3276, 0.1943, 0.9764], ["C", "2i", 0.3215, 0.5306, 0.5547], ["C", "2i", 0.3916, 0.6556, 0.4843], ["C", "2i", 0.3904, 0.9011, 0.7302], ["C", "2i", 0.4068, 0.5426, 0.1771], ["C", "2i", 0.4329, 0.3745, 0.5697], ["C", "2i", 0.4506, 0.6924, 0.1127], ["C", "2i", 0.4677, 0.6045, 0.8101], ["C", "2i", 0.4834, 0.2594, 0.253], ["H", "2i", 0.0006, 0.0581, 0.8673], ["H", "2i", 0.0317, 0.0624, 0.3055], ["H", "2i", 0.0863, 0.8544, 0.3684], ["H", "2i", 0.0643, 0.3197, 0.0851], ["H", "2i", 0.0947, 0.1503, 0.0268], ["H", "2i", 0.1139, 0.3263, 0.8888], ["H", "2i", 0.1149, 0.0235, 0.537], ["H", "2i", 0.1506, 0.1417, 0.7095], ["H", "2i", 0.1396, 0.6683, 0.2147], ["H", "2i", 0.2767, 0.1622, 0.3558], ["H", "2i", 0.3075, 0.7765, 0.4729], ["H", "2i", 0.3568, 0.1242, 0.0825], ["H", "2i", 0.3339, 0.6127, 0.8489], ["H", "2i", 0.4028, 0.1236, 0.8894], ["H", "2i", 0.3809, 0.2771, 0.6222], ["O", "2i", 0.2293, 0.8976, 0.7795], ["O", "2i", 0.3451, 0.8228, 0.0995], ["O", "2i", 0.3814, 0.3335, 0.927], ["O", "2i", 0.431, 0.0208, 0.6766]], "relaxed_in": "r²SCAN+rVV10", "starting_structure": "a measured one from the Crystallography Open Database"}, "ground_state": {"method": "r²SCAN+rVV10", "program": "dft", "energy_above_hull_meV_per_atom": 224, "band_gap_eV": 2.31, "magnetic_order": "none"}, "notes_on_the_results": {"notes": ["The valence bands are as high at the zone-boundary point k = (0.5, 0.5, 0), to within 0.01 eV.", "Spin–orbit coupling doesn't change the gap in r²SCAN on this structure, and so is taken not to change HSE06's."]}, "run_times": {"this_property": ["HSE06 single point with band energies (72 atoms, 18 k-points, bands at 8 k-points): 74 s on 32 vCPUs (Intel Xeon).", "r²SCAN single point, 2 runs (72 atoms): 10 s (18 k-points) and 35 s (80 k-points) on 16 vCPUs (Intel Xeon).", "r²SCAN single point with band energies, 4 runs (72 atoms, 18 k-points): from 17 s (bands at 30 k-points) to 40 s (bands at 70 k-points) on 16 vCPUs, summing to 1.8 min.", "r²SCAN+SOC single point with band energies (72 atoms, 18 k-points, with a search for the band edges over many further k-points): 50 s on 16 vCPUs (Intel Xeon).", "Together these used 94 vCPU-minutes.", "Of these, the runs added for a study of the band edges with spin–orbit coupling (methods run: r²SCAN, r²SCAN+SOC) used 54 vCPU-minutes.", "A calculation may also rest on runs that weren't added for it."]}}